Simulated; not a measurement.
{"formula": "Mn3FeSn2(PO4)6", "space_group": "P1", "property": "magnetic ground state among collinear orders", "method": {"name": "r²SCAN+U (U = 1.7 eV on Mn and 2.5 eV on Fe)", "program": "dft", "known_error": "On oxides and halides with a U in our tests, it told rightly whether a magnet has a net moment or is an antiferromagnet in 158 of 184, missed measured ordered moments by 0.3 μB on average, and gave an order to 10 of 11 that really have none. Its competing phases and elements may have used any of our builds. Put on one zero, their energies agreed within 0.13 meV per atom in nine of ten, but about one magnetic run in fifty ended in another state."}, "notes": ["The moments are spins alone, and a site's is that within a sphere whose radius is about 0.4 of its atom's shortest bond.", "A label such as Mn1 counts that element's sites, in the structure's order.", "The values with spin–orbit coupling rest on a further run, with no atom moved and the spins started along c. All the others leave it out.", "In our tests on oxides, the gap in r²SCAN with a U missed measured ones by 0.5 eV on average, and was about as often too wide as too narrow.", "With a U, an order of the d orbitals can distort a crystal far more than it really does."], "caution": "Some of these results are doubtful; see the notes after them.", "values": {"magnetic_order": "ferrimagnetic", "kind_of_order_is_decided_in_this_method": true, "net_moment_μB_per_formula_unit": 9.0, "magnetisation_T": 0.24, "site_moments_μB": {"Mn1": 4.05, "Mn2": 4.1, "Mn3": 3.42, "Fe": -3.96, "O14": 0.03, "O12": -0.1, "O21": -0.09, "O16": -0.09, "O8": 0.04, "O15": -0.04, "O19": -0.05, "O24": -0.04}, "with_spin_orbit": {"sizes_of_spin_moments_μB": {"Mn": {"from": 3.42, "to": 4.1}, "Fe": 3.95}, "net_spin_moment_μB_per_formula_unit": 9.0}, "without_it_on_the_same_k_points": {"sizes_of_spin_moments_μB": {"Mn": {"from": 3.42, "to": 4.1}, "Fe": 3.96}, "net_spin_moment_μB_per_formula_unit": 9.0}, "list_of_orders": [{"order": "the ground state's order (spins opposed in none of the Mn1–Mn2 pairs at 3.85 Å, all of the Fe–Mn3 pairs at 4.08 Å and all of the Fe–Mn1 pairs at 5.03 Å)", "energy_meV_per_magnetic_atom": -9.7}, {"order": "spins opposed in none of the Mn1–Mn2 pairs at 3.85 Å, all of the Fe–Mn3 pairs at 4.08 Å and half of the Fe–Mn1 pairs at 5.03 Å", "energy_meV_per_magnetic_atom": -8.0}, {"order": "spins opposed in all of the Mn1–Mn2 pairs at 3.85 Å, none of the Fe–Mn3 pairs at 4.08 Å and none of the Fe–Mn1 pairs at 5.03 Å", "energy_meV_per_magnetic_atom": -7.2}, {"order": "parallel spins", "energy_meV_per_magnetic_atom": 0}]}, "structure": {"cell": {"a": 8.388, "b": 8.443, "c": 8.511, "alpha": 61.75, "beta": 62.19, "gamma": 62.35}, "sites": [["Mn", "1a", 0, 0, 0], ["Mn", "1a", 0.1825, 0.2035, 0.182], ["Mn", "1a", 0.4858, 0.5003, 0.4937], ["Fe", "1a", 0.6892, 0.7024, 0.69], ["Sn", "1a", 0.3391, 0.3499, 0.3409], ["Sn", "1a", 0.8407, 0.8522, 0.8445], ["P", "1a", 0.093, 0.7931, 0.403], ["P", "1a", 0.2875, 0.6016, 0.8923], ["P", "1a", 0.4021, 0.1019, 0.7824], ["P", "1a", 0.59, 0.8986, 0.2962], ["P", "1a", 0.7836, 0.4106, 0.0893], ["P", "1a", 0.8837, 0.3063, 0.5938], ["O", "1a", 0.0286, 0.8166, 0.2541], ["O", "1a", 0.086, 0.2948, 0.4446], ["O", "1a", 0.0857, 0.7554, 0.91], ["O", "1a", 0.1598, 0.9466, 0.3666], ["O", "1a", 0.2512, 0.0368, 0.8075], ["O", "1a", 0.251, 0.5898, 0.424], ["O", "1a", 0.2764, 0.4541, 0.0954], ["O", "1a", 0.3206, 0.5218, 0.7523], ["O", "1a", 0.3723, 0.1625, 0.935], ["O", "1a", 0.4228, 0.2607, 0.5796], ["O", "1a", 0.4389, 0.0997, 0.2843], ["O", "1a", 0.4418, 0.6811, 0.8387], ["O", "1a", 0.5124, 0.7449, 0.3462], ["O", "1a", 0.5781, 0.4271, 0.235], ["O", "1a", 0.606, 0.9491, 0.7568], ["O", "1a", 0.6721, 0.8542, 0.4429], ["O", "1a", 0.7317, 0.3512, 0.517], ["O", "1a", 0.7362, 0.9147, 0.0938], ["O", "1a", 0.7595, 0.6153, 0.9346], ["O", "1a", 0.8328, 0.2576, 0.0176], ["O", "1a", 0.8366, 0.4562, 0.6717], ["O", "1a", 0.8991, 0.1033, 0.7422], ["O", "1a", 0.9247, 0.3894, 0.164], ["O", "1a", 0.9394, 0.7704, 0.6047]], "relaxed_in": "r²SCAN+U (U = 1.7 eV on Mn and 2.5 eV on Fe)", "starting_structure": "a calculated one from the Alexandria database"}, "ground_state": {"method": "r²SCAN+U", "program": "dft", "energy_above_hull_meV_per_atom": 97}, "notes_on_the_results": {"notes": ["By their coarse meshes of k-points, the list's energies can be several meV off.", "The crystal's relaxation began in space group R3 with 36 atoms in the primitive cell, and didn't keep that symmetry.", "Spins are parallel out to 3.86 Å, and opposed in all of the Fe–Mn3 pairs at 4.08 Å and in none of the Mn2–Mn3 pairs at 5.02 Å.", "This is the lowest state found from 33 collinear starts. The list's distances and energies, per Mn or Fe atom, are from rougher runs with fewer k-points, on the structure relaxed from parallel spins. With the two compared states relaxed and with the full k-points, this state lies 9.8 meV per Mn or Fe atom below parallel spins. The list leaves out further states, from −6.3 up.", "The electrons with a U may settle in several states, and this is the lowest that a search found in this cell. The orbitals with a U have less symmetry than the starting structure, and the atoms were free to follow."]}}